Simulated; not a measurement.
{"material": "amorphous SiO₂/largely crystalline HfO₂ with an oxide layer of 75% Nb and 25% Be", "family": "dipole layers between amorphous silica and largely crystalline hafnia", "design": {"dopant": "Nb", "codopant": "Be", "share": 25}, "added_cations_1e14_per_cm2": {"Be": 1.81, "Nb": 5.44}, "method": "Learned potentials made this structure. NEP89 quenched the two films, and PET-MAD relaxed them, and then, with every mass set to 25 u, melted the middle of the stack at 5000 K, held it at 3200 K for 4.5 ps, cooled it to 1400 K in 9 ps and then to 100 K, and relaxed it. r²SCAN at 500 eV (PAW, Γ point, dipole correction) then relaxed it for up to 12 steps, towards 0.12 eV/Å. Atoms tagged 0 stayed where the potentials put them, and those tagged 2 moved as one body. The undoped stacks' and crystalline oxides' values were calculated beforehand in the DFT code, with the same PAW files. A threshold shift is the vacuum step of a blank, which is the same stack with a layer of HfO₂, less this stack's.", "check_against_measurements": "This method missed its check: for six elements, differences between mean shifts were 0.32 V off, where 0.25 was allowed and predicting no change gives 0.44. That supports a large change's direction, and not its size. The other quantities are unchecked. No measured shift was compared for Be. No measured shift was compared for Nb.", "limits": "There is no silicon channel, gate metal or fixed charge, and the layer was put at the interface by hand. The potentials have no explicit long-range electrostatics. PET-MAD's energies favour large dipoles more than r²SCAN's do, so it probably exaggerates differences between layers. The slab's free faces can set its gap. The melt's height is fixed by an assumed volume for each oxide, which the added thickness mostly repeats.", "note": "This is one small glass. Its step scatters from glass to glass by 0.6 to 1.2 V, depending on the layer, so only the mean of many is a prediction. A state's shares are as the DFT code divides it among the atoms, and another division would give other shares.", "zero_of_the_shifts": "The blank only adds HfO₂ to HfO₂, which should shift nothing, yet its vacuum step lies 0.26 ± 0.05 V from that of the stack with no layer, for an unknown cause. So the zero of these shifts is unsure by about that much, and those from the blank were mostly more negative than the measured ones. This layer's mean shift is negative from the blank and positive from the stack with no layer, so the calculation doesn't show which way it moves a threshold.", "threshold_shift_of_all_cells_V": {"mean": -0.161, "standard_error": 0.064, "cells": 128, "mean_from_the_stack_with_no_layer": 0.104}, "r2SCAN": {"vacuum_step_hafnia_less_silica_eV": -0.756, "slab_gap_eV": 3.066, "highest_filled_state_shares": {"O": 0.94, "Si": 0.0, "Hf": 0.05, "Nb": 0.0, "Be": 0.0}, "lowest_empty_state_shares": {"O": 0.32, "Si": 0.01, "Hf": 0.01, "Nb": 0.65, "Be": 0.0}, "threshold_shift_V": -0.862, "largest_force_left_eV_per_angstrom": 0.089, "dopants": {"Be": {"effective_coordination_number": 2.9, "oxygen_bond_angstrom": 1.541, "share_of_its_oxygens_on_Si": 0.33, "share_of_its_oxygens_on_Hf": 0.33}, "Nb": {"effective_coordination_number": 4.65, "oxygen_bond_angstrom": 1.913, "share_of_its_oxygens_on_Si": 0.26, "share_of_its_oxygens_on_Hf": 0.48}}, "Si_O_Si_bridges": 44, "oxygens_on_one_Si": 8, "O_O_bonds": 0}, "structure_from_the_learned_potentials": {"cell_angstrom": [10.5, 10.5, 30.0], "elements": "O O O O O O Si Si O Si Si O Si Si O O O Si O O O O O Si O Si O O O O O O Si O O Si Si Si O Si O O O O Si O O O Si O O Si Si Si O Si O O O Si O Si O O O Si O O O Si O O O Hf O Hf O O Hf O O O O O Hf Hf O O O O O O Hf O Hf O O O O Hf O O O O O O Hf Hf Hf Hf O O Hf O O O Hf Hf O O O Hf O O O Hf Hf Hf O Hf O O O Hf Hf O O Hf O O O O O Hf O O O Nb O O O Nb O Nb Nb O O Nb O O O Be O O O O Nb O Be", "tags": "0100101101011100000011111000011001011101100101010000111000100011111111112112211222121222121121121111222111121211222221222121222221211211121121111111111111111111111111111", "positions_angstrom": [[6.141, 8.973, 7.717], [0.053, 1.414, 13.431], [9.391, 1.949, 9.477], [10.166, 5.298, 6.671], [0.918, 7.737, 10.299], [6.963, 2.756, 8.83], [8.347, 3.2, 9.589], [3.37, 9.641, 13.262], [1.742, 6.793, 5.899], [4.904, 8.671, 10.695], [8.683, 5.002, 7.277], [8.543, 0.048, 11.531], [4.228, 1.981, 12.926], [7.774, 6.973, 13.931], [5.403, 3.307, 6.872], [3.148, 7.397, 8.076], [1.824, 9.548, 8.4], [3.17, 6.574, 6.671], [3.683, 3.306, 8.85], [4.172, 9.455, 9.467], [6.463, 9.022, 10.922], [4.157, 0.516, 13.617], [0.528, 7.222, 12.899], [3.742, 3.42, 10.501], [4.742, 7.075, 10.555], [0.199, 6.823, 6.422], [8.494, 9.266, 6.993], [4.538, 7.1, 5.943], [6.724, 8.22, 5.422], [4.016, 2.016, 11.285], [2.854, 2.788, 13.44], [7.877, 6.436, 7.056], [0.592, 8.653, 8.987], [2.36, 4.067, 11.16], [10.077, 9.801, 9.471], [9.01, 0.389, 9.976], [10.37, 7.197, 11.4], [7.834, 9.064, 11.776], [7.638, 0.006, 9.231], [8.298, 5.26, 11.43], [7.432, 8.415, 13.228], [3.407, 5.007, 6.923], [8.854, 4.558, 8.851], [9.823, 5.708, 11.079], [5.357, 8.448, 6.36], [9.006, 8.061, 11.29], [4.016, 9.436, 6.702], [2.735, 5.181, 13.805], [8.147, 7.855, 6.211], [7.968, 3.675, 6.592], [6.979, 1.038, 6.884], [7.304, 10.127, 7.705], [0.771, 0.038, 13.859], [5.547, 5.728, 10.286], [0.96, 7.77, 15.592], [4.506, 4.257, 7.839], [0.11, 7.644, 7.823], [5.345, 5.358, 8.752], [9.442, 4.135, 15.986], [3.329, 9.028, 8.151], [9.567, 7.525, 5.443], [6.842, 2.643, 7.22], [8.184, 3.656, 11.139], [9.14, 7.131, 14.785], [4.111, 9.003, 12.024], [10.467, 7.866, 14.289], [4.896, 4.449, 11.034], [2.108, 5.588, 16.386], [7.108, 5.963, 10.579], [2.092, 4.108, 12.753], [10.117, 9.405, 13.969], [1.864, 10.014, 12.777], [10.294, 3.634, 24.576], [3.46, 9.482, 19.174], [8.243, 8.249, 19.472], [10.293, 10.325, 23.051], [5.043, 9.206, 22.764], [6.753, 5.63, 20.863], [4.804, 6.64, 20.439], [5.042, 6.484, 22.564], [5.044, 3.955, 22.754], [6.791, 3.635, 24.574], [3.323, 0.04, 20.934], [8.543, 9.21, 22.758], [4.995, 1.69, 20.531], [6.793, 5.073, 23.044], [10.295, 6.441, 24.516], [10.291, 1.191, 24.528], [6.827, 2.797, 20.666], [1.542, 9.205, 22.759], [10.3, 5.262, 20.944], [3.291, 5.436, 20.942], [1.542, 7.732, 24.148], [3.02, 7.802, 20.143], [1.094, 0.849, 17.05], [8.544, 3.96, 22.762], [6.709, 7.904, 17.385], [9.606, 1.607, 16.13], [10.235, 2.628, 20.706], [6.784, 9.572, 18.74], [5.05, 1.234, 22.567], [8.543, 6.487, 22.561], [3.29, 8.881, 24.578], [6.826, 0.146, 20.853], [10.393, 7.806, 20.804], [1.561, 10.367, 19.04], [6.815, 4.272, 19.199], [1.543, 2.486, 24.153], [8.727, 6.639, 20.532], [5.042, 7.734, 24.151], [1.402, 5.037, 18.956], [6.584, 2.318, 15.856], [10.295, 5.071, 23.045], [3.293, 6.438, 24.52], [1.547, 6.482, 22.562], [10.291, 8.882, 24.575], [3.293, 10.319, 23.05], [10.107, 9.249, 19.326], [6.792, 6.441, 24.519], [6.793, 8.883, 24.577], [8.544, 1.239, 22.567], [1.528, 1.475, 20.409], [1.545, 3.953, 22.758], [8.646, 5.26, 19.069], [3.294, 3.632, 24.575], [3.294, 5.071, 23.045], [8.542, 7.737, 24.146], [5.044, 2.487, 24.149], [3.295, 1.19, 24.519], [8.471, 1.436, 20.47], [1.539, 1.232, 22.57], [5.324, 8.452, 19.648], [3.189, 8.383, 17.332], [6.793, 10.325, 23.052], [10.33, 3.98, 19.212], [8.551, 0.18, 18.889], [4.442, 6.204, 16.037], [8.543, 2.487, 24.153], [6.678, 6.511, 14.974], [10.228, 0.095, 20.91], [6.797, 1.192, 24.527], [0.868, 2.292, 18.499], [3.217, 2.524, 20.428], [1.477, 6.493, 20.275], [0.64, 7.617, 18.467], [1.282, 2.91, 15.679], [0.503, 4.064, 13.148], [4.998, 1.519, 17.167], [4.116, 3.147, 16.163], [5.001, 0.363, 19.004], [5.405, 5.734, 18.699], [2.956, 7.354, 15.891], [7.994, 5.705, 12.947], [2.704, 4.083, 15.498], [10.059, 2.96, 14.395], [8.248, 2.885, 14.083], [3.401, 8.516, 14.45], [8.271, 2.852, 16.634], [7.06, 4.615, 17.11], [1.559, 0.208, 15.228], [6.229, 0.114, 17.003], [6.702, 2.625, 14.306], [3.253, 0.809, 17.228], [8.432, 2.807, 18.549], [10.457, 9.659, 17.248], [5.569, 2.684, 13.361], [6.172, 6.288, 16.797], [5.446, 2.749, 18.553], [0.493, 8.232, 17.083]]}, "structure_after_r2SCAN": {"cell_angstrom": [10.5, 10.5, 30.0], "elements": "O O O O O O Si Si O Si Si O Si Si O O O Si O O O O O Si O Si O O O O O O Si O O Si Si Si O Si O O O O Si O O O Si O O Si Si Si O Si O O O Si O Si O O O Si O O O Si O O O Hf O Hf O O Hf O O O O O Hf Hf O O O O O O Hf O Hf O O O O Hf O O O O O O Hf Hf Hf Hf O O Hf O O O Hf Hf O O O Hf O O O Hf Hf Hf O Hf O O O Hf Hf O O Hf O O O O O Hf O O O Nb O O O Nb O Nb Nb O O Nb O O O Be O O O O Nb O Be", "tags": "0100101101011100000011111000011001011101100101010000111000100011111111112112211222121222121121121111222111121211222221222121222221211211121121111111111111111111111111111", "positions_angstrom": [[6.141, 8.973, 7.717], [-0.115, 1.599, 13.543], [9.391, 1.949, 9.477], [10.166, 5.298, 6.671], [0.86, 7.768, 10.339], [6.963, 2.756, 8.83], [8.344, 3.212, 9.607], [3.211, 9.731, 13.225], [1.742, 6.793, 5.899], [4.811, 8.701, 10.752], [8.683, 5.002, 7.277], [8.525, 0.102, 11.527], [4.166, 2.009, 12.918], [7.663, 7.071, 13.97], [5.403, 3.307, 6.872], [3.148, 7.397, 8.076], [1.824, 9.548, 8.4], [3.17, 6.574, 6.671], [3.683, 3.306, 8.85], [4.172, 9.455, 9.467], [6.33, 9.165, 11.036], [4.138, 0.513, 13.537], [0.38, 7.434, 12.978], [3.723, 3.43, 10.497], [4.745, 7.106, 10.573], [0.199, 6.823, 6.422], [8.494, 9.266, 6.993], [4.538, 7.1, 5.943], [6.724, 8.22, 5.422], [4.04, 2.034, 11.268], [2.748, 2.736, 13.389], [7.877, 6.436, 7.056], [0.592, 8.653, 8.987], [2.317, 4.037, 11.13], [10.077, 9.801, 9.471], [9.011, 0.394, 9.973], [10.28, 7.298, 11.454], [7.763, 9.147, 11.789], [7.638, 0.006, 9.231], [8.247, 5.305, 11.486], [7.391, 8.514, 13.246], [3.407, 5.007, 6.923], [8.854, 4.558, 8.851], [9.771, 5.784, 11.18], [5.357, 8.448, 6.36], [8.894, 8.118, 11.251], [4.016, 9.436, 6.702], [2.714, 5.188, 13.705], [8.147, 7.855, 6.211], [7.968, 3.675, 6.592], [6.979, 1.038, 6.884], [7.304, 10.127, 7.705], [0.632, 0.243, 13.981], [5.524, 5.748, 10.288], [0.751, 8.102, 15.721], [4.506, 4.257, 7.839], [0.11, 7.644, 7.823], [5.345, 5.358, 8.752], [9.27, 4.515, 15.92], [3.329, 9.028, 8.151], [9.567, 7.525, 5.443], [6.842, 2.643, 7.22], [8.171, 3.699, 11.152], [9.016, 7.257, 14.84], [3.832, 8.966, 11.983], [10.301, 8.078, 14.371], [4.85, 4.484, 11.036], [1.906, 5.922, 16.331], [7.083, 5.982, 10.585], [2.026, 4.064, 12.722], [9.961, 9.615, 14.056], [1.706, 10.217, 12.87], [10.04, 4.175, 24.652], [3.229, 9.965, 19.265], [8.009, 8.697, 19.492], [10.039, 10.866, 23.126], [4.789, 9.748, 22.839], [6.508, 6.121, 20.931], [4.572, 7.105, 20.504], [4.788, 7.026, 22.64], [4.79, 4.496, 22.83], [6.537, 4.176, 24.649], [3.094, 0.542, 20.998], [8.289, 9.751, 22.833], [4.785, 2.164, 20.594], [6.539, 5.614, 23.12], [10.041, 6.982, 24.591], [10.037, 1.732, 24.603], [6.606, 3.294, 20.744], [1.288, 9.746, 22.834], [10.062, 5.778, 21.015], [3.05, 5.938, 21.005], [1.288, 8.274, 24.223], [2.801, 8.303, 20.254], [0.87, 1.276, 17.124], [8.29, 4.501, 22.837], [6.499, 8.31, 17.373], [9.453, 2.013, 16.219], [10.018, 3.126, 20.799], [6.547, 9.987, 18.74], [4.797, 1.775, 22.642], [8.289, 7.028, 22.637], [3.036, 9.422, 24.654], [6.576, 0.659, 20.951], [10.132, 8.314, 20.876], [1.32, 10.835, 19.117], [6.606, 4.731, 19.268], [1.289, 3.027, 24.228], [8.48, 7.125, 20.606], [4.788, 8.275, 24.226], [1.164, 5.529, 19.03], [6.451, 2.692, 15.956], [10.041, 5.612, 23.12], [3.04, 6.979, 24.595], [1.293, 7.023, 22.637], [10.037, 9.423, 24.65], [3.039, 10.86, 23.125], [9.86, 9.732, 19.401], [6.538, 6.982, 24.594], [6.539, 9.424, 24.652], [8.29, 1.78, 22.642], [1.304, 1.972, 20.47], [1.291, 4.494, 22.833], [8.417, 5.729, 19.155], [3.04, 4.173, 24.65], [3.04, 5.612, 23.12], [8.288, 8.278, 24.222], [4.79, 3.028, 24.224], [3.042, 1.731, 24.595], [8.233, 1.914, 20.541], [1.285, 1.774, 22.645], [5.099, 8.9, 19.674], [2.99, 8.816, 17.434], [6.539, 10.866, 23.127], [10.108, 4.459, 19.308], [8.265, 0.646, 18.949], [4.234, 6.577, 16.119], [8.289, 3.028, 24.229], [6.508, 6.719, 15.001], [9.964, 0.596, 20.965], [6.543, 1.733, 24.602], [0.635, 2.755, 18.567], [3.002, 3.0, 20.455], [1.238, 7.001, 20.344], [0.46, 8.093, 18.568], [1.154, 3.213, 15.688], [0.447, 4.149, 13.135], [4.78, 1.925, 17.242], [3.984, 3.512, 16.174], [4.812, 0.814, 19.069], [5.207, 6.183, 18.737], [2.744, 7.728, 16.033], [7.883, 5.79, 12.991], [2.558, 4.415, 15.492], [9.908, 3.182, 14.44], [8.099, 3.117, 14.118], [3.191, 8.688, 14.481], [8.101, 3.312, 16.693], [6.912, 5.025, 17.175], [1.39, 0.464, 15.358], [5.906, 0.451, 16.99], [6.582, 2.823, 14.389], [3.021, 1.269, 17.348], [8.264, 3.274, 18.616], [10.213, 10.087, 17.322], [5.463, 2.735, 13.434], [5.978, 6.674, 16.838], [5.274, 3.18, 18.603], [0.278, 8.673, 17.177]]}, "run_times": ["melt and quench of 2 cells with the learned potential PET-MAD, 64 runs (169 atoms): 3,645 to 6,798 s each on 4 vCPUs (AMD EPYC).", "r²SCAN relaxation, 128 runs (169 atoms): 113 to 1,267 s each on 16 vCPUs (AMD EPYC, Intel Xeon).", "HSE06 single point, 4 runs (169 atoms): 490 to 841 s each on 16 vCPUs (AMD EPYC, Intel Xeon)."]}